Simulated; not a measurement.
{"formula": "LiCd2MoF8", "space_group": "Cmmm", "property": "magnetic ground state among collinear orders", "method": {"name": "r²SCAN+U (U = 2.7 eV on Mo)", "program": "dft", "known_error": "On oxides and halides with a U in our tests, it told rightly whether a magnet has a net moment or is an antiferromagnet in 158 of 184, missed measured ordered moments by 0.3 μB on average, and gave an order to 10 of 11 that really have none. Its competing phases and elements may have used any of our builds. Put on one zero, their energies agreed within 0.13 meV per atom in nine of ten, but about one magnetic run in fifty ended in another state."}, "notes": ["The moments are spins alone, and a site's is that within a sphere whose radius is about 0.4 of its atom's shortest bond. That holds only a third to three quarters of a 4d or 5d ion's spin.", "The gap in r²SCAN+U may be too narrow, but a U on Mo or W can also open a gap in a crystal that is really a metal."], "caution": "Some of these results are doubtful; see the notes after them.", "values": {"magnetic_order": "ferromagnetic", "kind_of_order_is_decided_in_this_method": false, "net_moment_μB_per_formula_unit": 3.0, "magnetisation_T": 0.21, "site_moments_μB": {"Mo": 1.76}, "list_of_orders": [{"order": "parallel spins", "energy_meV_per_magnetic_atom": 0}, {"order": "spins opposed in none of the Mo–Mo pairs at 4.92 Å and all at 6.83 Å", "energy_meV_per_magnetic_atom": 0.0}, {"order": "spins opposed in half of the Mo–Mo pairs at 4.92 Å and all at 6.83 Å", "energy_meV_per_magnetic_atom": 0.1}, {"order": "spins opposed in half of the Mo–Mo pairs at 4.92 Å and none at 6.83 Å", "energy_meV_per_magnetic_atom": 0.1}, {"order": "spins opposed in all of the Mo–Mo pairs at 4.92 Å and all at 6.83 Å", "energy_meV_per_magnetic_atom": 0.5}]}, "structure": {"cell": {"a": 6.866, "b": 7.056, "c": 6.831}, "sites": [["Li", "2a", 0, 0, 0], ["Cd", "4l", 0, 0.5, 0.2356], ["Mo", "2d", 0, 0, 0.5], ["F", "4g", 0.283, 0, 0], ["F", "4h", 0.3011, 0, 0.5], ["F", "8n", 0, 0.1859, 0.2661]], "relaxed_in": "r²SCAN+U (U = 2.7 eV on Mo)", "starting_structure": "a calculated one from the Alexandria database"}, "ground_state": {"method": "r²SCAN+U", "program": "dft", "energy_above_hull_meV_per_atom": 38}, "notes_on_the_results": {"notes": ["By their coarse meshes of k-points, the list's energies can be several meV off.", "The lowest orders that were compared lie within 1 meV per magnetic atom of each other, so in this method the crystal would order only below about 10 K, if at all, unless other pairs of spins couple more strongly.", "The crystal's relaxation began in space group P-1 with 12 atoms in the primitive cell, and ended within 0.03 Å of the higher symmetry of space group Cmmm.", "The magnetic order is undecided, since the lowest states are too close to rank with confidence. One of them has opposed spins and no net moment, and the values are for another.", "This is the lowest state found from seven collinear starts. The list's distances and energies, per Mo, are from rougher runs with fewer k-points, on the structure relaxed from parallel spins. With the two compared states relaxed and with the full k-points, the best other state lies within 0.1 meV per Mo of it. The gap depends on the order: in r²SCAN+U and on the same k-points, another state, with opposed spins and no net moment, has a gap that is 0.08 eV wider. In the rougher runs, an opposed order at +0.1 meV per Mo has a gap in r²SCAN+U that is 0.15 eV wider than parallel spins'. The list leaves out further states, from +0.5 up."]}}